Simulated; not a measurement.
{"formula": "Sr2YReO6", "space_group": "P2_1/c", "property": "magnetic ordering temperature, exchange couplings and magnons", "method": {"name": "r²SCAN fit to collinear orders' energies, with a classical Monte Carlo", "program": "The DFT code and UppASD 6.0.2", "known_error": "On insulators in our tests, it came within a quarter of the measured ordering temperature for 8 of 17, and was mostly too high."}, "notes": ["These values belong to the calculated collinear order, which may well not be the real one, and another order would have others.", "The couplings are from the energies of collinear orders, with the relaxed crystal held. 17 runs were made, in cells of up to 40 atoms. The k-meshes have 32 to 72 points.", "The model leaves out anisotropy, which can hold a collinear order against a small gain.", "The Curie–Weiss temperature is much rougher than an ordering temperature, and can have the wrong sign where couplings compete.", "A coupling's neighbours are the number of such pairs that an atom of its first site has, on average.", "With the same couplings, quantum spins S would have mean-field and Curie–Weiss temperatures (S + 1)/S times as large as these classical ones.", "The values leave out spin–orbit coupling.", "The remaining notes are on the crystal's structure and ground state.", "The magnetic orders were compared without spin–orbit coupling, which is strong on Re, and can change which is lowest.", "r²SCAN can choose the wrong magnetic order, or give one to a crystal that really has none."], "caution": "Some of these results are doubtful; see the notes after them.", "values": {"neel_temperature_K": null, "mean_field_temperature_K": null, "curie_weiss_temperature_K": -8.0, "model_keeps_the_order": false, "magnon_bandwidth_meV": null, "mean_spins_with_what_they_induce_μB": {"Re": 2.0}, "chief_couplings": [{"pair": "Re–Re", "distance_Å": 5.8, "neighbours": 4, "spins": "half opposed", "J_meV": 4.2}, {"pair": "Re–Re", "distance_Å": 5.8, "neighbours": 4, "spins": "half opposed", "J_meV": 3.77}, {"pair": "Re–Re", "distance_Å": 5.82, "neighbours": 2, "spins": "opposed", "J_meV": -4.2}, {"pair": "Re–Re", "distance_Å": 5.84, "neighbours": 2, "spins": "opposed", "J_meV": -6.44}, {"pair": "Re–Re", "distance_Å": 8.15, "neighbours": 2, "spins": "parallel", "J_meV": -3.19}, {"pair": "Re–Re", "distance_Å": 8.24, "neighbours": 2, "spins": "parallel", "J_meV": -3.05}]}, "structure": {"cell": {"a": 5.817, "b": 5.843, "c": 10, "beta": 125.44}, "sites": [["Sr", "4e", 0.2603, 0.0323, 0.75], ["Y", "2a", 0, 0, 0], ["Re", "2d", 0.5, 0, 0.5], ["O", "4e", 0.1923, 0.0162, 0.2682], ["O", "4e", 0.2719, 0.7074, 0.0416], ["O", "4e", 0.3418, 0.2361, 0.041]], "relaxed_in": "r²SCAN", "starting_structure": "a calculated one from the Alexandria database"}, "ground_state": {"method": "r²SCAN", "program": "dft", "energy_above_hull_meV_per_atom": 19, "magnetic_order": "antiferromagnetic"}, "notes_on_the_results": {"notes": ["They are fitted to E = −Σ J e·e over pairs of unit vectors, so a positive J favours parallel spins. There are 6 couplings, out to 8.2 Å, which take in those of longer bonds. The fit has no separate term for one bond within that reach, at 8.24 Å, so its coupling is either missing or taken in by others. The fit misses the energies by 1.1 meV per spin, where those energies span 44 meV per spin. So large a misfit could hide weak couplings that matter, so the results are rough. One of the orders lies 8.0 meV per spin below the calculated order.", "All of one atom's couplings add up to: Re +8.79 meV. In such a sum each counts as positive where it favours this order. In the model, parallel spins lie 5.3 meV per spin above this order, with the structure held.", "Cooled in UppASD, the model ends in a spiral or canted state, 6.5 meV per spin below this order. That gain is 59.8% of the cooled state's energy. In that state the Re–Re pairs at 5.80 Å that are opposed in this order have a mean cosine of 0.00, and the Re–Re pairs at 5.80 Å that are parallel in this order have a mean cosine of 0.00.", "In a classical Monte Carlo (UppASD) the cooled state orders at 40 K, against 84 K in mean field. Since that state isn't the collinear order that was calculated, neither of its temperatures is given as a value.", "The remaining notes are on the crystal's structure and ground state.", "The ground state's band edges weren't searched for again with spin–orbit coupling, so its gap with that may be too wide.", "Without a U, the gap in r²SCAN of a compound with moments on an open d shell can be several times too narrow."]}, "run_times": {"this_property": ["r²SCAN single point, 17 runs (spin-polarised): from 18 s to 1.9 min (both of those: 40 atoms, 36 k-points) on 16 vCPUs, summing to 14 min.", "UppASD, classical Heisenberg Monte Carlo temperature scan with the model's ground state (4 spins and 32 couplings per cell, supercells of some thousands of spins): 23 s on 16 vCPUs (Intel Xeon).", "Together these used 3.9 vCPU-hours."]}}